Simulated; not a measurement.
{"material": "amorphous In₅₃Ga₂₈Sn₁₂Hf₇ oxide", "nominal_atomic_percent": {"Ga": 10.79, "Hf": 2.7, "In": 20.42, "O": 61.46, "Sn": 4.62}, "how_its_cells_were_made": "The learned potential PET-MAD-S 1.6 cooled 6 melts of about 102 atoms (starting temperature 3100 to 3600 K) at 68 to 79 K/ps, with its pressure corrected to DFT's, to 45% of their starting temperature, and then to 300 K in a few ps. VASP, in r²SCAN+rVV10 without spin, then relaxed each glass's atoms and volume at 0 K. Springs kept the hot anions from pairing. So fast a quench leaves more disorder than a real glass has, and the composition may really crystallise or unmix.", "cell": "Number 2 of 6. One cell's values scatter about the glass's.", "atoms_in_the_cell": {"Ga": 11, "Hf": 3, "In": 21, "O": 62, "Sn": 4}, "structure": {"method": "A learned potential's quench, last relaxed in r²SCAN+rVV10 by our DFT code.", "cubic_cell_side_angstrom": 10.828, "positions_angstrom": {"Ga": [[9.11, 5.89, 8.64], [4.1, 8.87, 3.11], [4.85, 5.09, 10.48], [0.82, 7.47, 7.12], [2.44, 6.56, 1.9], [5.73, 8.02, 0.73], [2.32, 9.88, 5.54], [10.7, 6.42, 3.82], [8.48, 4.29, 3.65], [7.87, 10.82, 3.9], [3.93, 4.55, 7.82]], "Hf": [[0.24, 1.6, 4.14], [8.97, 10.27, 0.79], [5.44, 10.82, 1.3]], "In": [[7.57, 7.79, 3.33], [8.56, 6.14, 0.67], [10.79, 9.22, 3.22], [10.71, 4.06, 6.61], [5.31, 5.47, 2.97], [5.84, 2.27, 8.91], [2.14, 2.72, 9.49], [5.5, 2.27, 4.34], [8.15, 2.37, 6.46], [7.28, 10.51, 9.14], [8.69, 8.45, 6.33], [3.3, 2.96, 1.97], [2.47, 4.71, 4.57], [1.91, 0.23, 0.97], [6.21, 7.31, 8.34], [10.82, 3.76, 1.63], [9.57, 2.67, 9.69], [2.73, 1.85, 6.56], [7.26, 2.6, 1.09], [1.21, 5.82, 9.72], [5.65, 10.28, 6.26]], "O": [[8.64, 4.3, 5.51], [5.05, 1.69, 2.31], [7.43, 0.36, 2.17], [7.33, 9.27, 4.84], [9.5, 5.58, 2.67], [0.65, 3.86, 10.46], [1.98, 7.39, 8.51], [5.83, 7.07, 6.11], [1.78, 2.69, 4.9], [10.83, 5.96, 7.68], [1.9, 9.9, 9.9], [4.21, 4.79, 1.34], [9.7, 7.8, 4.6], [3.16, 1.76, 0.18], [4.24, 0.91, 5.46], [6.74, 6.67, 1.63], [10.17, 2.05, 5.96], [0.09, 10.23, 1.37], [9.66, 0.06, 3.97], [5.87, 9.12, 2.52], [7.62, 6.47, 9.63], [9.0, 8.58, 2.06], [4.97, 6.94, 10.14], [9.44, 10.07, 9.62], [9.8, 2.96, 3.29], [3.08, 5.48, 6.54], [3.22, 4.77, 9.53], [2.2, 7.13, 0.19], [8.86, 4.02, 0.58], [10.13, 6.44, 10.19], [1.88, 10.79, 7.1], [1.93, 8.05, 5.79], [4.07, 9.15, 4.99], [5.67, 5.19, 7.94], [6.28, 1.08, 10.65], [0.43, 1.4, 9.24], [1.75, 4.86, 2.39], [3.48, 10.33, 2.17], [1.11, 7.47, 2.94], [4.16, 3.77, 3.81], [7.06, 5.88, 4.14], [4.0, 2.71, 8.06], [7.94, 1.68, 8.43], [1.34, 10.57, 4.2], [6.22, 3.39, 6.07], [8.19, 6.55, 7.07], [3.75, 6.41, 4.2], [9.18, 4.04, 8.18], [4.11, 7.41, 1.99], [5.57, 0.35, 8.1], [10.52, 8.97, 7.3], [7.05, 1.02, 5.19], [6.09, 3.73, 10.38], [7.17, 9.13, 7.57], [6.93, 3.54, 2.95], [7.15, 9.33, 0.13], [1.31, 2.03, 2.22], [4.32, 8.37, 7.82], [1.6, 3.37, 7.57], [9.0, 1.45, 0.45], [0.56, 5.32, 5.06], [4.59, 9.42, 10.76]], "Sn": [[0.41, 10.35, 8.64], [6.86, 5.3, 6.14], [3.85, 7.28, 6.04], [3.26, 8.36, 9.69]]}}, "density": {"method": "The volume that VASP's r²SCAN+rVV10 gave after the learned potential's quench.", "known_error": "It was 4% from the measured density (root mean square) in 45 oxide glasses and dense films.", "g_per_cm3": 6.78}, "thermal_conductivity": {"method": "Calculated by the harmonic theory of Allen and Feldman, in r²SCAN+rVV10 without spin, by our plane-wave PAW DFT code. That relaxed the cell's atoms again at its volume, to 0.003 eV/Å, and found its force constants by perturbation theory, at 500 eV and Γ. They were interpolated to 4×4×4 wavevectors, with the long-ranged forces of the Born charges. A mode's diffusivity sums its couplings to the others by the heat flux, and we gave that sum's delta function a Gaussian's standard deviation of 1 meV, which is four spacings of the lower half of the modes. The modes have Bose–Einstein statistics, and the structure is frozen at every temperature. Anharmonicity, the long free paths of sound waves, any electrons' heat and a film's interfaces are left out.", "known_error": "It usually reads low, and it failed its check on films. For about 55 bulk oxide glasses at room temperature, it gave a median 0.8 of the measured value, and 0.65 to 1.1 for eight in ten. About a quarter of those were measured as diffusivities, which we multiplied by our own heat capacities. For 19 oxide and nitride films the median was 0.8 too, but that range was 0.5 to 1.6, and it predicted the changes between one laboratory's films no better than assuming none. In–Zn and In–Ga–Zn oxides read 0.45 to 0.75, and no oxide of Hf or Zr could be checked. Other temperatures are nearly unchecked, and the cold values can be much lower still, as Si₃N₄'s was at 100 K.", "at_300_k_w_per_m_k": 0.836, "along_x_y_and_z_at_300_k_w_per_m_k": [0.823, 0.841, 0.844], "by_temperature_w_per_m_k": {"100 K": 0.465, "150 K": 0.615, "200 K": 0.717, "250 K": 0.788, "300 K": 0.836, "400 K": 0.895, "500 K": 0.927, "600 K": 0.945}}, "dielectric_response": {"method": "Perturbation theory in r²SCAN+rVV10 by our DFT code, on a shifted 2×2×2 mesh, with the ions' part from the harmonic modes at Γ. One soft mode can dominate that part in a cell.", "known_error": "These weren't themselves checked against measurements. In 356 oxide cells both constants were a median 2% above those of a method in VASP, whose static constant erred by about 25% against measured oxides. That one was 1.6 to 1.8 times too high for five of nine films with much La or Zr, and only 0.4 to 0.6 of the four highest measured constants, those of Nb₂O₅, SrTa₂O₆, LaLuO₃ and a bismuth borate.", "electronic_dielectric_constant": 4.28, "static_dielectric_constant": 15.3, "mean_born_charges_e": {"Ga": 3.0, "Hf": 4.92, "In": 3.32, "O": -2.16, "Sn": 4.1}}, "run_times": ["r²SCAN+rVV10 relaxation, perturbation theory with a field and Allen–Feldman sums in our DFT code (101 atoms): 765 s on 16 vCPUs (AMD EPYC)."]}